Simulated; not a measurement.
{"formula": "LiScO2", "space_group": "I4_1/amd", "property": "point defect", "of": {"defect": "N on O's site"}, "method": {"name": "HSE06 supercell at one k-point, with the atoms held where r²SCAN left them after a search in PBEsol, and corrected for its size", "program": "VASP 6.6.1, with our DFT code for the band gap and the permittivities, and pydefect 0.10.1 for the correction"}, "notes": ["Charges from +3 to −1 were calculated, in a supercell of 96 atoms whose images lie 10.0 Å apart. There, at one mean-value k-point, away from Γ, VASP relaxed 21 defect structures with PBEsol, and then, with r²SCAN, the best at each charge that the defect held. A relaxation stops, often at its first step in the second functional, once it is predicted to gain under 4 meV more in the first or 8 meV in the second, and that gain is counted. One that runs out of steps may have up to 50 meV left. The size correction (after Kumagai and Oba) uses a static permittivity of 17 to 35 by axis.", "Only the nearest neighbours are listed, so longer bonds may be left out.", "The remaining notes are on the crystal's structure and ground state.", "The gap in r²SCAN is typically 20 to 30% too narrow, by our tests."], "caution": "Some of these results are doubtful; see the notes after them.", "values": {"host_band_gap_eV": 5.75, "stable_charges": [3, 2, 0, -1], "transition_levels": [{"charges": "+3/+2", "above_valence_band_eV": 0.55, "below_conduction_band_eV": 5.21}, {"charges": "+2/0", "above_valence_band_eV": 1.46, "below_conduction_band_eV": 4.3}, {"charges": "0/-1", "above_valence_band_eV": 2.14, "below_conduction_band_eV": 3.61}]}, "structure": {"origin_choice": 2, "cell": {"a": 4.18, "c": 9.277}, "sites": [["Li", "4a", 0, 0.75, 0.125], ["Sc", "4b", 0, 0.25, 0.375], ["O", "8e", 0, 0.25, 0.1461]], "relaxed_in": "r²SCAN", "starting_structure": "a calculated one from the Materials Project"}, "ground_state": {"method": "r²SCAN", "program": "our DFT code", "energy_above_hull_meV_per_atom": 0, "magnetic_order": "none"}, "notes_on_the_results": {"notes": ["VASP then ran HSE06 on five of the defect's structures and on the perfect cell, with the atoms held. Those are the states that were stable in r²SCAN or might become so, and the hybrid hasn't tested any other charge. The valence-band top is the perfect cell's highest level, moved by r²SCAN's step from its k-point to the true top, and the gap of 5.8 eV is HSE06's by our DFT code.", "As the Fermi level rises through the gap, the defect's charge goes from +3 to +2, then 0, then −1. (+3/+2) lies 0.55 eV above the valence-band top and 5.21 eV below the conduction-band bottom. (+2/0) lies 1.46 eV above the valence-band top and 4.30 eV below the conduction-band bottom. It takes more than one electron at once (negative U), and there the charge +1 lies 0.10 eV higher. (0/−1) lies 2.14 eV above the valence-band top and 3.61 eV below the conduction-band bottom.", "Counting from the valence-band top, the study from r²SCAN's energies, in the same gap, has (+3/+2) at 0.59 eV; (+2/+1) at 1.24 eV; (+1/0) at 1.39 eV; (0/−1) at 2.16 eV.", "At a charge of −1, it has 3 Sc at 2.07 Å and 3 Li at 2.07 to 2.22 Å, where O had 3 Li at 2.10 to 2.52 Å and 3 Sc at 2.11 Å. At a charge of 0, with one unpaired electron and 73% of the atoms' spin on one N, it has 3 Sc at 2.16 to 2.23 Å and 3 Li at 2.19 to 2.24 Å, where O had 3 Li at 2.10 to 2.52 Å and 3 Sc at 2.11 Å. At a charge of +2, with one unpaired electron and 65% of the atoms' spin on one N, it has 1 O at 1.42 Å and 2 Sc at 2.14 to 2.16 Å, where O had 3 Li at 2.10 to 2.52 Å and 3 Sc at 2.11 Å (of which 3 Li are now 2.32 to 3.28 Å away and 1 Sc is now 2.67 Å away), and lies 0.6 Å off the site, and one O atom has moved 0.8 Å towards the defect's site. At a charge of +3, it has 1 O at 1.29 Å and 2 Sc at 2.08 to 2.12 Å, where O had 3 Li at 2.10 to 2.52 Å and 3 Sc at 2.11 Å (of which 3 Li are now 2.72 to 3.82 Å away and 1 Sc is now 3.33 Å away), and lies 1.2 Å off the site.", "At a charge of +3, HSE06 leaves a force of 1.7 eV/Å, net of any in the perfect cell, on an atom, so that state might gain up to some tenths of an eV by relaxing.", "HSE06 often makes so wide a gap too narrow, by a few tenths of an eV or, in the widest, by over 2 eV, so levels may lie further from one edge or both than is given, and one just inside the true gap may be missed.", "The remaining notes are on the crystal's structure and ground state.", "Learned potentials relaxed some other structures of this formula and put them higher, and DFT didn't calculate them, so one may still be lower."], "on_the_method": {"known_error": "Only two deep acceptors' levels were checked, which were 0.06 and 0.13 eV deeper than measured."}}, "run_times": {"this_property": ["Our DFT code, r²SCAN single point (8 atoms, 128 k-points): 4 s on 4 vCPUs (Intel Xeon 6975P-C).", "Our DFT code, HSE06 single point with band energies (8 atoms, 75 k-points, bands at 2 k-points): 14 s on 16 vCPUs (Intel Xeon).", "Our DFT code, r²SCAN single point with band energies (8 atoms, 245 k-points, bands at 4 k-points): 10 s on 4 vCPUs (Intel Xeon).", "Our DFT code, r²SCAN DFPT Γ-point phonons, permittivity and Born charges with their ground state (8 atoms, 128 k-points, further k-points of its own for the field's response): 22 s on 4 vCPUs (AMD EPYC).", "pydefect, finite-size charge corrections, 26 runs: 2 to 4 s each on 4 vCPUs, summing to 75 s.", "Its runs, timed or not, include those on the perfect crystal, and the semilocal search for the defect's structures."]}}